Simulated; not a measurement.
{"material": "amorphous SiO₂/largely crystalline HfO₂ with an oxide layer of 75% Yb and 25% Sr", "family": "dipole layers between amorphous silica and largely crystalline hafnia", "design": {"dopant": "Yb", "codopant": "Sr", "share": 25}, "added_cations_1e14_per_cm2": {"Sr": 1.81, "Yb": 5.44}, "method": "Learned potentials made this structure. NEP89 quenched the two films, and PET-MAD relaxed them, and then, with every mass set to 25 u, melted the middle of the stack at 5000 K, held it at 3200 K for 4.5 ps, cooled it to 1400 K in 9 ps and then to 100 K, and relaxed it. r²SCAN in VASP at 420 eV (PAW, Γ point, dipole correction) then relaxed it for up to 12 steps, towards 0.12 eV/Å. Atoms tagged 0 stayed where the potentials put them, and those tagged 2 moved as one body. A threshold shift is the vacuum step of a blank, which is the same stack with a layer of HfO₂, less this stack's. The learned potential is poor for open 4f shells, so it melted Lu in place of Yb, and only the DFT relaxation tells the two apart. There Yb is trivalent, with its 4f electrons held in the core, so their levels are left out of the gap. Our DFT code has no PAW file of Eu, Gd or Yb with 4f in the core, so VASP calculated these cells. The undoped ones are our DFT code's.", "check_against_measurements": "This method missed its check: for six elements, differences between mean shifts were 0.32 V off, where 0.25 was allowed and predicting no change gives 0.44. That supports a large change's direction, and not its size. The other quantities are unchecked. Measured with Sr alone, in other stacks: the most negative of five caps of unknown dose (Kirsch et al., Applied Physics Letters, 2008), whose shifts were 0.25 to 0.6 V in size (Sivasubramani et al., VLSI Symposium 2007). No measured shift was compared for Yb.", "limits": "There is no silicon channel, gate metal or fixed charge, and the layer was put at the interface by hand. The potentials have no explicit long-range electrostatics. PET-MAD's energies favour large dipoles more than r²SCAN's do, so it probably exaggerates differences between layers. The slab's free faces can set its gap. The melt's height is fixed by an assumed volume for each oxide, which the added thickness mostly repeats.", "note": "This is one small glass. Its step scatters from glass to glass by 0.6 to 1.2 V, depending on the layer, so only the mean of many is a prediction. A state's shares are of its weight inside VASP's PAW spheres, and another division would give other shares.", "zero_of_the_shifts": "The blank only adds HfO₂ to HfO₂, which should shift nothing, yet its vacuum step lies 0.26 ± 0.05 V from that of the stack with no layer, for an unknown cause. So the zero of these shifts is unsure by about that much, and those from the blank were mostly more negative than the measured ones.", "threshold_shift_of_all_cells_V": {"mean": -0.468, "standard_error": 0.078, "cells": 127, "mean_from_the_stack_with_no_layer": -0.205}, "r2SCAN": {"vacuum_step_hafnia_less_silica_eV": -1.428, "slab_gap_eV": 4.167, "highest_filled_state_shares": {"Si": 0.0, "O": 0.91, "Hf": 0.05, "Yb": 0.04, "Sr": 0.0}, "lowest_empty_state_shares": {"Si": 0.0, "O": 0.14, "Hf": 0.85, "Yb": 0.01, "Sr": 0.0}, "threshold_shift_V": -0.198, "largest_force_left_eV_per_angstrom": 0.293, "dopants": {"Sr": {"effective_coordination_number": 5.72, "oxygen_bond_angstrom": 2.642, "share_of_its_oxygens_on_Si": 0.29, "share_of_its_oxygens_on_Hf": 0.86}, "Yb": {"effective_coordination_number": 5.4, "oxygen_bond_angstrom": 2.215, "share_of_its_oxygens_on_Si": 0.57, "share_of_its_oxygens_on_Hf": 0.57}}, "Si_O_Si_bridges": 40, "oxygens_on_one_Si": 17, "O_O_bonds": 0}, "structure_from_the_learned_potentials": {"cell_angstrom": [10.5, 10.5, 29.0], "elements": "Si Si O O Si O O Si O Si Si Si O O O O Si Si O O O O Si O O O O O Si O Si O O O O O Si O Si O Si O O O O O O O O O Si O Si Si Si Si O Si O O O O O Si Si O O O O O O Si O O O O O O Hf O O O O O Hf O O Hf O Hf O O Hf O O O Hf Hf O Hf Hf O O Hf O O O O Hf Hf O Hf Hf Hf O O O O Hf O O O O O O O Hf O Hf Hf O O Hf O O O O Hf Hf Hf O Hf O O O O Yb Yb O O O Yb O O Sr O Yb Yb O Sr O Yb O", "tags": "1001111011100101110100101010010110101001110001111110100011100001001110101122122121122222211111211212222112122221212111122211111121222121212111221111111111111111111", "positions_angstrom": [[9.118, 6.025, 14.152], [10.06, 7.42, 6.28], [2.42, 7.739, 7.419], [3.592, 8.09, 9.746], [7.871, 1.624, 16.508], [0.67, 3.652, 9.324], [5.486, 6.157, 11.127], [6.4, 3.985, 6.827], [8.628, 9.062, 13.843], [2.181, 10.174, 14.467], [7.859, 3.644, 9.503], [7.18, 6.887, 5.974], [9.618, 8.591, 7.332], [2.394, 3.54, 14.432], [2.889, 2.609, 8.343], [2.116, 0.661, 10.507], [0.084, 4.73, 10.414], [8.159, 8.176, 12.604], [6.654, 5.325, 5.884], [0.646, 9.146, 9.717], [2.307, 5.9, 5.623], [6.117, 7.909, 5.244], [5.373, 4.577, 11.095], [0.992, 3.598, 6.817], [4.048, 4.231, 10.079], [8.722, 7.001, 5.414], [1.376, 8.077, 12.028], [6.251, 1.048, 8.391], [8.091, 9.01, 7.697], [6.574, 3.717, 10.472], [3.432, 8.661, 8.269], [4.977, 4.025, 12.581], [1.909, 8.544, 14.482], [0.709, 1.144, 8.264], [8.981, 4.554, 10.209], [4.889, 4.062, 7.396], [0.267, 7.939, 10.822], [2.571, 5.163, 8.097], [4.986, 8.916, 5.868], [4.277, 9.996, 11.875], [1.479, 10.466, 9.177], [8.618, 6.64, 15.601], [0.806, 8.001, 5.376], [0.138, 6.085, 7.041], [6.625, 2.439, 6.246], [6.58, 8.728, 12.155], [8.301, 2.046, 9.504], [0.04, 6.608, 13.599], [0.711, 4.202, 11.817], [9.241, 8.233, 11.36], [2.94, 0.574, 11.87], [2.778, 10.134, 8.262], [1.557, 7.178, 13.504], [1.266, 2.675, 8.152], [3.678, 4.028, 8.463], [6.469, 0.862, 6.766], [0.362, 6.373, 10.259], [5.964, 10.264, 12.167], [8.022, 6.59, 13.06], [7.447, 4.266, 8.026], [7.717, 10.283, 6.71], [4.834, 8.659, 7.475], [3.55, 8.438, 5.182], [7.35, 0.708, 9.518], [1.484, 5.181, 6.872], [7.299, 7.582, 7.46], [1.783, 0.219, 12.989], [8.003, 9.745, 9.16], [8.361, 2.669, 17.69], [5.354, 0.035, 5.841], [3.486, 2.004, 12.315], [2.321, 7.546, 5.804], [4.979, 6.935, 18.691], [5.675, 2.431, 18.696], [3.63, 4.416, 23.767], [6.075, 7.91, 23.815], [0.048, 8.528, 16.559], [6.395, 6.158, 22.003], [7.512, 0.91, 22.282], [5.022, 9.958, 18.545], [3.674, 6.155, 21.806], [0.629, 3.924, 16.876], [3.811, 8.448, 16.584], [8.929, 9.658, 21.806], [7.512, 4.409, 22.289], [8.883, 7.911, 23.763], [3.629, 0.911, 23.758], [2.264, 7.907, 22.284], [6.07, 0.906, 23.808], [8.504, 2.721, 19.711], [6.982, 0.31, 16.968], [6.693, 5.094, 17.374], [5.454, 3.389, 16.984], [2.531, 7.891, 20.176], [8.877, 0.912, 23.759], [6.989, 2.701, 15.646], [0.174, 10.48, 17.31], [10.177, 6.158, 23.392], [9.264, 4.467, 14.566], [2.264, 4.41, 22.289], [4.928, 9.656, 23.386], [6.394, 2.66, 22.0], [1.149, 9.659, 22.004], [2.465, 4.607, 16.11], [7.614, 0.879, 20.109], [6.074, 4.405, 23.818], [3.221, 3.362, 17.876], [8.922, 2.664, 21.806], [4.926, 6.157, 23.394], [2.26, 0.91, 22.287], [3.673, 2.666, 21.808], [6.92, 6.101, 19.203], [7.515, 7.908, 22.288], [1.142, 3.221, 18.696], [1.144, 6.158, 21.997], [9.24, 0.953, 15.938], [1.3, 0.416, 15.589], [7.448, 7.955, 20.16], [4.131, 2.935, 19.766], [8.881, 4.416, 23.764], [3.676, 9.656, 21.802], [1.143, 2.659, 21.997], [7.026, 8.013, 17.645], [2.862, 6.342, 12.872], [4.949, 4.739, 19.845], [9.066, 9.695, 18.318], [3.312, 9.733, 19.533], [10.095, 3.905, 19.578], [10.176, 9.658, 23.393], [3.441, 6.097, 19.594], [0.825, 7.906, 23.814], [0.82, 0.91, 23.816], [4.926, 2.659, 23.393], [2.376, 4.278, 20.132], [0.824, 4.406, 23.814], [7.486, 4.334, 20.178], [3.633, 7.909, 23.757], [7.17, 9.632, 18.961], [10.174, 2.659, 23.391], [1.91, 7.814, 16.642], [6.103, 8.752, 15.378], [5.003, 10.134, 16.244], [6.4, 9.657, 21.995], [8.923, 6.16, 21.806], [3.752, 10.43, 14.638], [1.858, 9.523, 18.152], [5.48, 6.98, 16.54], [4.916, 2.231, 13.947], [6.138, 0.66, 13.461], [4.687, 1.767, 16.045], [1.878, 6.309, 15.245], [8.298, 8.768, 15.918], [6.592, 0.568, 10.924], [2.857, 1.09, 20.054], [10.024, 7.604, 19.801], [8.813, 6.113, 18.521], [2.729, 4.17, 12.418], [4.184, 7.638, 11.596], [0.351, 1.451, 18.638], [0.107, 2.457, 14.297], [2.254, 6.205, 17.866], [8.881, 4.838, 16.855], [4.462, 4.942, 16.028]]}, "structure_after_r2SCAN": {"cell_angstrom": [10.5, 10.5, 29.0], "elements": "Si Si O O Si O O Si O Si Si Si O O O O Si Si O O O O Si O O O O O Si O Si O O O O O Si O Si O Si O O O O O O O O O Si O Si Si Si Si O Si O O O O O Si Si O O O O O O Si O O O O O O Hf O O O O O Hf O O Hf O Hf O O Hf O O O Hf Hf O Hf Hf O O Hf O O O O Hf Hf O Hf Hf Hf O O O O Hf O O O O O O O Hf O Hf Hf O O Hf O O O O Hf Hf Hf O Hf O O O O Yb Yb O O O Yb O O Sr O Yb Yb O Sr O Yb O", "tags": "1001111011100101110100101010010110101001110001111110100011100001001110101122122121122222211111211212222112122221212111122211111121222121212111221111111111111111111", "positions_angstrom": [[9.182, 6.147, 14.037], [10.06, 7.42, 6.28], [2.42, 7.739, 7.419], [3.62, 8.11, 9.744], [7.851, 1.818, 16.003], [0.675, 3.664, 9.321], [5.657, 6.207, 10.926], [6.4, 3.985, 6.827], [8.645, 9.183, 13.639], [2.193, 10.374, 14.249], [7.89, 3.64, 9.481], [7.18, 6.887, 5.974], [9.618, 8.591, 7.332], [2.577, 3.71, 14.271], [2.889, 2.609, 8.343], [2.156, 0.766, 10.384], [0.09, 4.766, 10.387], [8.16, 8.238, 12.454], [6.654, 5.325, 5.884], [0.642, 9.177, 9.657], [2.307, 5.9, 5.623], [6.117, 7.909, 5.244], [5.459, 4.639, 11.012], [0.992, 3.598, 6.817], [4.081, 4.291, 10.056], [8.722, 7.001, 5.414], [1.327, 8.169, 11.954], [6.251, 1.048, 8.391], [8.091, 9.01, 7.697], [6.591, 3.662, 10.436], [3.432, 8.661, 8.269], [5.03, 4.202, 12.517], [1.978, 8.738, 14.311], [0.709, 1.144, 8.264], [8.988, 4.558, 10.212], [4.889, 4.062, 7.396], [0.26, 7.975, 10.744], [2.571, 5.163, 8.097], [4.986, 8.916, 5.868], [4.335, 10.117, 11.75], [1.477, 10.482, 9.144], [8.757, 6.848, 15.46], [0.806, 8.001, 5.376], [0.138, 6.085, 7.041], [6.625, 2.439, 6.246], [6.556, 8.782, 12.053], [8.359, 2.055, 9.436], [0.128, 6.659, 13.49], [0.737, 4.256, 11.794], [9.205, 8.251, 11.195], [3.023, 0.714, 11.71], [2.778, 10.134, 8.262], [1.64, 7.287, 13.385], [1.266, 2.675, 8.152], [3.678, 4.028, 8.463], [6.469, 0.862, 6.766], [0.368, 6.397, 10.203], [5.989, 10.355, 12.139], [8.058, 6.666, 12.949], [7.447, 4.266, 8.026], [7.717, 10.283, 6.71], [4.834, 8.659, 7.475], [3.55, 8.438, 5.182], [7.386, 0.734, 9.497], [1.484, 5.181, 6.872], [7.299, 7.582, 7.46], [1.82, 0.362, 12.767], [7.995, 9.752, 9.154], [7.992, 2.933, 17.235], [5.354, 0.035, 5.841], [3.579, 2.144, 12.133], [2.321, 7.546, 5.804], [5.059, 7.168, 18.493], [5.864, 2.892, 18.606], [3.576, 4.809, 23.452], [6.021, 8.303, 23.5], [0.118, 8.774, 16.362], [6.341, 6.551, 21.688], [7.458, 1.303, 21.968], [5.06, 10.3, 18.258], [3.62, 6.548, 21.492], [0.734, 4.248, 16.623], [3.879, 8.692, 16.392], [8.874, 10.051, 21.491], [7.458, 4.802, 21.974], [8.828, 8.304, 23.449], [3.574, 1.304, 23.443], [2.209, 8.3, 21.97], [6.016, 1.299, 23.493], [7.975, 3.071, 19.31], [7.025, 0.492, 16.556], [6.872, 5.408, 17.185], [5.803, 3.615, 16.714], [2.514, 8.257, 19.868], [8.822, 1.305, 23.444], [6.937, 2.822, 15.068], [0.226, 10.772, 16.999], [10.122, 6.551, 23.077], [9.255, 4.603, 14.502], [2.209, 4.802, 21.974], [4.874, 10.049, 23.071], [6.34, 3.053, 21.686], [1.094, 10.052, 21.69], [2.623, 4.794, 15.939], [7.532, 1.173, 19.818], [6.02, 4.798, 23.503], [3.157, 3.606, 17.67], [8.868, 3.056, 21.492], [4.871, 6.55, 23.079], [2.206, 1.303, 21.972], [3.619, 3.059, 21.493], [7.124, 6.599, 18.91], [7.461, 8.301, 21.973], [1.025, 3.537, 18.473], [1.09, 6.551, 21.682], [9.306, 1.247, 15.611], [1.299, 0.671, 15.304], [7.476, 8.418, 19.877], [4.067, 3.22, 19.447], [8.826, 4.809, 23.449], [3.622, 10.049, 21.487], [1.089, 3.052, 21.682], [7.039, 8.296, 17.4], [2.962, 6.493, 12.68], [4.75, 4.971, 19.739], [9.064, 10.063, 17.978], [3.331, 10.069, 19.23], [9.685, 4.042, 18.831], [10.121, 10.051, 23.079], [3.46, 6.41, 19.349], [0.771, 8.299, 23.499], [0.765, 1.303, 23.501], [4.871, 3.052, 23.078], [2.182, 4.658, 19.84], [0.769, 4.799, 23.5], [7.38, 4.834, 19.918], [3.578, 8.302, 23.442], [7.173, 9.992, 18.621], [10.12, 3.052, 23.076], [1.988, 8.062, 16.416], [6.125, 8.833, 15.12], [5.082, 10.31, 15.941], [6.345, 10.05, 21.68], [8.868, 6.553, 21.491], [3.744, 10.715, 14.468], [1.916, 9.831, 17.838], [5.502, 7.162, 16.338], [4.93, 2.412, 13.864], [6.101, 0.7, 13.479], [4.781, 1.991, 16.005], [2.064, 6.516, 15.02], [8.38, 8.92, 15.715], [6.716, 0.665, 10.954], [2.844, 1.402, 19.777], [10.115, 8.241, 19.541], [8.987, 6.606, 18.306], [2.825, 4.317, 12.246], [4.41, 7.706, 11.52], [0.525, 1.698, 18.277], [0.172, 2.73, 13.988], [2.389, 6.459, 17.569], [9.089, 5.108, 16.794], [4.645, 5.053, 15.864]]}, "run_times": ["melt and quench of 2 cells with the learned potential PET-MAD, 64 runs (163 atoms): 2,283 to 5,986 s each on 4 vCPUs (AMD EPYC, Intel Xeon).", "r²SCAN relaxation in VASP, 127 runs (163 atoms): 1,312 to 5,011 s each on 16 vCPUs (AMD EPYC, Intel Xeon).", "HSE06 single point in VASP, 4 runs (163 atoms): 970 to 1,998 s each on 16 vCPUs (AMD EPYC)."]}